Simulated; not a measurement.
{"material": "amorphous Sb₁₅Se₇₅Te₁₀", "nominal_atomic_percent": {"Sb": 15.0, "Se": 75.0, "Te": 10.0}, "how_its_cells_were_made": "A learned potential (a NEP) cooled 6 melts of about 100 atoms (starting temperature 1200 K) at 0.7 K/ps, under 0.3 GPa, and another, PET-MAD, annealed them. VASP, in r²SCAN+rVV10 without spin, then relaxed each glass's atoms and volume at 0 K. The melts were cooled under a load, which was chosen to bring six trial glasses near their measured densities. So fast a quench leaves more disorder than a real glass has, and the composition may really crystallise or unmix.", "cell": "Number 4 of 6. One cell's values scatter about the glass's.", "atoms_in_the_cell": {"Sb": 16, "Se": 77, "Te": 10}, "structure": {"method": "A learned potential's quench, last relaxed in r²SCAN+rVV10 by our DFT code.", "cubic_cell_side_angstrom": 14.725, "positions_angstrom": {"Sb": [[10.24, 1.09, 4.7], [1.16, 8.79, 3.76], [9.57, 11.56, 13.59], [2.12, 1.25, 4.78], [2.39, 12.3, 2.79], [10.15, 12.52, 3.07], [14.32, 3.2, 14.17], [1.41, 5.37, 6.72], [3.61, 0.36, 8.22], [11.33, 4.89, 11.89], [7.91, 1.31, 13.85], [4.61, 3.59, 12.61], [4.3, 0.29, 0.52], [11.58, 0.18, 12.21], [6.68, 1.52, 5.99], [4.79, 5.7, 5.2]], "Se": [[11.99, 10.8, 2.32], [1.83, 1.85, 12.07], [5.55, 8.97, 11.65], [4.73, 10.56, 0.1], [14.09, 0.66, 0.18], [9.81, 3.54, 10.08], [10.72, 7.27, 9.26], [6.8, 1.61, 11.46], [3.48, 4.45, 10.4], [1.88, 7.61, 10.66], [6.59, 6.95, 6.83], [4.6, 8.49, 1.3], [7.44, 3.9, 14.33], [14.45, 1.51, 3.66], [13.19, 2.33, 5.46], [12.22, 6.76, 2.4], [8.0, 14.44, 4.63], [4.37, 3.77, 7.01], [8.7, 12.89, 0.88], [13.26, 3.04, 11.76], [12.11, 11.96, 14.13], [14.03, 13.62, 9.74], [12.62, 5.99, 9.89], [1.8, 6.51, 2.44], [2.72, 13.24, 14.13], [2.73, 12.62, 8.33], [5.47, 4.03, 9.1], [2.94, 7.39, 6.03], [7.28, 10.63, 2.58], [0.5, 9.74, 1.35], [13.63, 8.36, 7.12], [11.1, 14.03, 6.37], [8.8, 9.55, 5.52], [14.02, 6.53, 5.62], [5.85, 10.51, 9.92], [4.43, 9.44, 8.32], [12.84, 9.77, 13.54], [11.06, 6.69, 0.5], [6.83, 4.93, 12.18], [2.48, 1.99, 1.42], [3.15, 5.11, 14.2], [0.74, 5.78, 11.72], [9.34, 13.57, 11.96], [4.72, 14.49, 5.97], [7.73, 8.47, 14.09], [10.28, 2.17, 13.32], [11.55, 2.34, 8.8], [6.64, 13.54, 9.04], [4.72, 13.54, 2.59], [0.36, 10.18, 6.84], [10.26, 6.2, 4.18], [4.01, 3.79, 1.31], [12.14, 3.38, 0.97], [10.84, 0.31, 9.7], [3.71, 9.81, 12.85], [1.72, 13.18, 5.13], [6.75, 9.27, 4.47], [11.3, 0.07, 2.57], [11.76, 10.74, 8.43], [6.29, 12.71, 13.22], [14.27, 6.64, 13.54], [8.83, 3.75, 6.41], [0.24, 10.37, 12.72], [8.46, 11.5, 6.86], [12.13, 9.71, 4.45], [7.72, 0.74, 8.42], [5.82, 7.08, 14.5], [5.22, 7.27, 8.71], [13.36, 4.5, 2.59], [1.5, 12.86, 10.28], [3.41, 10.15, 3.83], [5.8, 2.75, 3.48], [2.24, 4.16, 4.59], [12.69, 11.75, 10.35], [13.13, 0.49, 6.92], [1.46, 1.52, 7.3], [9.48, 7.4, 11.18]], "Te": [[9.26, 10.55, 9.04], [8.44, 5.81, 2.61], [14.09, 11.49, 4.72], [8.11, 2.94, 2.51], [0.83, 14.53, 12.99], [1.69, 7.77, 0.24], [8.59, 5.23, 8.32], [8.99, 8.96, 1.5], [5.44, 14.15, 11.42], [0.1, 9.37, 10.35]]}}, "density": {"method": "The volume that VASP's r²SCAN+rVV10 gave after the learned potential's quench.", "known_error": "It was about 4% under the measured density in 32 chalcogenide glasses and films.", "g_per_cm3": 4.84}, "thermal_conductivity": {"method": "Calculated by the harmonic theory of Allen and Feldman, in r²SCAN+rVV10 without spin, by our plane-wave PAW DFT code. That relaxed the cell's atoms again at its volume, to 0.003 eV/Å, and found its force constants by perturbation theory, at 300 eV and Γ. They were interpolated to 4×4×4 wavevectors, with the long-ranged forces of the Born charges. A mode's diffusivity sums its couplings to the others by the heat flux, and we gave that sum's delta function a Gaussian's standard deviation of 0.31 meV, which is four spacings of the lower half of the modes. The modes have Bose–Einstein statistics, and the structure is frozen at every temperature. Anharmonicity, the long free paths of sound waves, any electrons' heat and a film's interfaces are left out.", "known_error": "It usually reads low, and it failed its check on changes. For about 35 chalcogenide glasses and films at room temperature, it gave a median of about 0.75 of the measured value, and 0.6 to 1.15 for eight in ten. Most bulk selenides read about 0.7, as did Ge₂Sb₂Te₅, the best-measured film, while one laboratory's films and two Te-rich glasses mostly read high. It followed the changes among bulk Ge–Ga–Se glasses, but among like tellurides it did worse than assuming none. Other temperatures are unchecked, and many such glasses soften or crystallise below 600 K.", "at_300_k_w_per_m_k": 0.152, "along_x_y_and_z_at_300_k_w_per_m_k": [0.148, 0.155, 0.153], "by_temperature_w_per_m_k": {"100 K": 0.141, "150 K": 0.147, "200 K": 0.15, "250 K": 0.151, "300 K": 0.152, "400 K": 0.153, "500 K": 0.153, "600 K": 0.153}}, "run_times": ["r²SCAN+rVV10 relaxation, perturbation theory with a field and Allen–Feldman sums in our DFT code (103 atoms): 3,429 s on 16 vCPUs (AMD EPYC)."]}